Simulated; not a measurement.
{"formula": "Mg3Pd6Pt", "space_group": "P2_1/m", "property": "plasma frequency and Fermi velocity", "method": {"name": "r²SCAN", "program": "The DFT code and BoltzTraP2 26.3.1", "known_error": "In our tests on 28 metals, its plasma frequencies missed the measured ones by 13% in the median and were mostly too high, most of all in the magnets Fe and FeSn, at 1.7 and 2.6 times the measured."}, "notes": ["The sums over the Fermi surface are at 300 K, without spin–orbit coupling. The plasma frequency is Drude's, unscreened. All electrons are taken to have one mean free path λ, which isn't calculated. Correlations that make electrons heavier are left out."], "caution": "Some of these results are doubtful; see the notes after them.", "structure": {"cell": {"a": 7.433, "b": 4.547, "c": 9.767, "beta": 110.9}, "sites": [["Mg", "2e", 0.0751, 0.25, 0.2277], ["Mg", "2e", 0.3012, 0.25, 0.0216], ["Mg", "2e", 0.681, 0.25, 0.6161], ["Pd", "2e", 0.0988, 0.25, 0.7294], ["Pd", "2e", 0.2963, 0.25, 0.5351], ["Pd", "2e", 0.4813, 0.25, 0.323], ["Pd", "2e", 0.503, 0.25, 0.8346], ["Pd", "2e", 0.6955, 0.25, 0.1353], ["Pd", "2e", 0.8938, 0.25, 0.924], ["Pt", "2e", 0.9007, 0.25, 0.4348]], "relaxed_in": "r²SCAN", "starting_structure": "a calculated one from the Alexandria database"}, "values": {"plasma_frequency_eV": 3.13, "rms_fermi_velocity_1e5_m_per_s": 3.37, "resistivity_times_mean_free_path_1e-16_ohm_m2": 19.8, "lowest_plasma_frequency_eV": 2.77, "highest_plasma_frequency_eV": 3.42, "resistivity_times_mean_free_path_along_best_axis_1e-16_ohm_m2": 16.5, "resistivity_times_mean_free_path_along_worst_axis_1e-16_ohm_m2": 24.8}, "ground_state": {"method": "r²SCAN", "program": "dft", "energy_above_hull_meV_per_atom": 52, "magnetic_order": "none"}, "notes_on_the_results": {"notes": ["The plasma frequency is 3.42 eV along b, 3.17 at 2° from a and 2.77 at 2° from the normal to the ab plane, with a root mean square of 3.13. On their own k-mesh, these sums have 0.51 states per eV and atom at the Fermi level.", "The resistivity times λ is 16.5 × 10⁻¹⁶ Ω m² along b, 19.7 at 7° from a and 24.8 at 7° from the normal to the ab plane, with a harmonic mean of 19.8.", "A check of the slopes at some points suggests that the interpolation makes the plasma frequency about 3% too low."]}, "run_times": {"this_property": ["r²SCAN single point with band energies, 36 runs (20 atoms, 144 k-points): from 12 s (bands at 75 k-points) to 2.6 min (bands at 565 k-points) on 16 vCPUs, summing to 46 min.", "BoltzTraP2, band interpolation and Boltzmann transport, 4 runs (20 atoms, 10 bands): from 6 s (75 irreducible k-points) to 10 s (1,376 irreducible k-points) on 4 vCPUs, summing to 33 s.", "BoltzTraP2, band interpolation and Boltzmann transport, 2 runs (20 atoms, 10 bands): 33 s (3,822 irreducible k-points) and 4.4 min (10,168 irreducible k-points) on 32 vCPUs (AMD EPYC).", "Together these used 15 vCPU-hours."]}}